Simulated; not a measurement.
{"formula": "Tl4TiS4", "space_group": "P2_1/c", "property": "refractive index and optical absorption", "method": {"name": "r²SCAN+rVV10 by independent particles, moved to HSE06's gap, without excitons, local fields, phonons or spin–orbit coupling", "program": "dft", "known_error": "In our tests on 54 crystals with direct gaps over 1.2 eV, it missed the refractive index measured below the gap by 3% on average, while Abbe numbers were about a quarter too high, and absorption near the edge was often only half the measured."}, "notes": ["If p, d or f levels of Tl form a band edge, spin–orbit coupling mixes them, which can brighten a weak or forbidden transition, though not one that parity forbids.", "The onsets share the error of HSE06's gap. In our tests on 56 compounds of Tl, Pb or Bi, HSE06 without spin–orbit coupling missed the measured gap by 0.5 eV on average, and was usually too wide.", "Coordinates of k are in the reciprocal axes of the conventional cell.", "The remaining notes are on the crystal's structure and ground state.", "The gap in r²SCAN+rVV10 is typically 20 to 30% too narrow, by our tests.", "With spin–orbit coupling a gap in r²SCAN+rVV10 is usually too narrow, so it needn't be nearer the real one than the gap without."], "caution": "Some of these results are doubtful; see the notes after them.", "structure": {"cell": {"a": 8.313, "b": 8.178, "c": 15.227, "beta": 104.56}, "sites": [["Tl", "4e", 0.0285, -0.0011, 0.1259], ["Tl", "4e", 0.1906, 0.6035, 0.1299], ["Tl", "4e", 0.3879, 0.2097, 0.8571], ["Tl", "4e", 0.4029, 0.1758, 0.1094], ["Ti", "4e", 0.2088, 0.6117, 0.8788], ["S", "4e", 0.0437, 0.1763, 0.7134], ["S", "4e", 0.1782, 0.1122, 0.4618], ["S", "4e", 0.2996, 0.6682, 0.466], ["S", "4e", 0.3903, 0.5541, 0.795]], "relaxed_in": "r²SCAN+rVV10", "starting_structure": "a calculated one from the Materials Project"}, "values": {"refractive_index_at_long_wavelengths": 2.72, "electronic_permittivity": 7.4, "refractive_index_at_589_nm": 3.0, "refractive_index_at_589_nm_by_polarisation": {"nearly perpendicular to the ab plane": 2.91, "at 5° from a": 3.02, "along b": 3.06}, "birefringence_at_long_wavelengths": 0.109, "birefringence_at_589_nm": 0.146, "abbe_number": 7.3, "onset_of_direct_absorption_at_1_per_μm_eV": 3.0, "onset_above_band_gap_eV": 0.06, "onset_of_direct_absorption_at_10_per_μm_eV": 3.14, "direct_absorption_at_589_nm_per_μm": 0, "efficiency_of_an_ideal_solar_cell_0.5_μm_thick_by_direct_absorption_percent": 4.6}, "ground_state": {"method": "r²SCAN+rVV10", "program": "dft", "energy_above_hull_meV_per_atom": 0, "magnetic_order": "none"}, "notes_on_the_results": {"notes": ["Every transition is moved up by 0.45 eV, which makes the least direct gap 2.97 eV, as in HSE06. The band gap in HSE06 is 2.94 eV, and without phonons nothing is absorbed between the two.", "The transition across r²SCAN+rVV10's least direct gap, at a point near k = (0.15, 0.19, −0.56), is forbidden or nearly so: its Kane energy 2|p|²/m is under 0.01 eV. The first transition at that point whose mean Kane energy is 1 eV or more lies 0.47 eV higher.", "The polarisations' onsets lie close together: their spread, from where one reaches 1 per μm to where all do, is 0.02 eV.", "Up to 10 eV, the mean ε₂, smoothed by 0.1 eV, has a peak of 14 at 4.5 eV.", "Sunlight (AM1.5G) offers 2.2 mA/cm² above the band gap of 2.94 eV, of which a film 500 nm thick on a mirror, with no reflection at its front, absorbs 1.9. With only the radiative loss of a perfect absorber with that gap, a film's efficiency would be 4.6%.", "Spin–orbit coupling, which is left out, narrows the least direct gap by 0.21 eV, and may move the onsets by as much.", "The remaining notes are on the crystal's structure and ground state.", "The ground state's band edges weren't searched for again with spin–orbit coupling, so its gap with that may be too wide."]}, "run_times": {"this_property": ["HSE06 single point with band energies (36 atoms, 9 k-points, bands at 10 k-points): 57 s on 32 vCPUs (AMD EPYC).", "r²SCAN+rVV10 single point with independent-particle optics (36 atoms, 24 k-points, 12-point k-mesh for the optics, 373 bands, k·p interpolation between the k-points): 56 s on 16 vCPUs (AMD EPYC).", "r²SCAN+rVV10 single point with independent-particle optics (36 atoms, 24 k-points, 1 k-point for the optics, 96 empty bands): 47 s on 16 vCPUs (AMD EPYC).", "Together these used 58 vCPU-minutes."]}}